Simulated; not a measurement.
{"film": "amorphous MgSiO₃", "guest": "Ni", "charge": "+1", "method": "Plane-wave PAW DFT in our DFT code, at Γ, in fixed periodic cells with one added atom of the guest. Many starts were proposed by a learned potential, and r²SCAN found every structure here, with a cutoff of 330 eV, coarse grids and a held total spin. Energies are single points at those structures, with a free spin and the program's search for lower electronic states, in r²SCAN, r²SCAN+rVV10 and PBEsol at 570 eV, and in HSE06 and DD-PBE0 at 510 eV. (The cutoffs are smooth, and the program's warnings quote their upper ends, 10% higher.) Another method may prefer another site, spin or path than r²SCAN's. DD-PBE0 is PBE0 with 1/ε∞ of exact exchange, here 0.4. A full shell with a wide gap was tested for a magnetic state only in r²SCAN. There is no spin–orbit coupling, and no thermal or zero-point term. A cell's highest filled and lowest empty Kohn–Sham levels are given where they lie at the guest, shifted for its images, which can put them outside the gap.", "cells": "The film is modelled by 5 periodic cells, with no surface, which were chosen from 8 for a low energy and a wide gap. They were quenched from the melt, with springs to keep hot anions from pairing: 5 by the learned potential NEP89, under 1 GPa, at a median of about 9 K/ps. The learned potential PET-MAD-S 1.6 then annealed each briefly and kept whichever of 210 or more local disturbances lowered it, and r²SCAN+rVV10 relaxed it to zero stress. This record uses 2 of them.", "check_against_measurements": "This film and charge haven't been checked. In the method's main check, which it missed, singly charged ions' barriers in SiO₂ and As₂Se₃ were about a quarter too low. Six looser comparisons were from 56% too low to 31% too high, and four disputed or doubtful measurements were missed by factors of 2 to 9.", "known_errors": "Cells' barriers scatter by a median 21% of their mean. A missed chain leaves a barrier too high, and a missed site too low. Searched twice as hard from another seed, 11 barriers under 2.8 eV moved by a mean of 7% (37% at worst). Higher ones are usually too high: 11 moved by a mean of 12% (39% at worst), mostly downwards. The RPA, at r²SCAN's structures, differed from 113 full shells' barriers by a mean of 4%, and VASP's r²SCAN from 14 barriers by 1%. In cells four times as large, 9 barriers at charge +1 moved by a mean of 1.4%, and 3 other saddles weren't found again. Real films have rarer and deeper traps, and other defects, than a few small cells do.", "film_alone": {"atoms_in_a_cell": {"Mg": 22, "O": 66, "Si": 22}, "density_g_per_cm3": 2.81, "r²SCAN_permittivity_at_Γ_as_a_median_of_three_cells": {"static": 7.14, "optical": 2.53}, "gap_at_Γ_eV": {"r²SCAN": 4.49, "r²SCAN+rVV10": 4.39, "PBEsol": 3.8, "HSE06": 5.57, "DD-PBE0": 7.84}}, "definitions": "A cell's barrier is the highest top on the lowest chain of hops found that takes the guest from its lowest site to a site at least 10 Å away, and counts from the lowest site. The search, in r²SCAN, pulled the guest from the low sites in many directions, ran elastic bands between some of them, converged the saddles that mattered, and relaxed to both sides of each. The other methods were run only at the first site and r²SCAN's one or two highest tops, so they can miss their own highest. It's that atom's own barrier, with no field and no other defect. The charge is the whole cell's, and the barrier has no correction for its images. The film's strain energy is that of its atoms as they stand, with the guest taken away, over the untouched film. Its lasting change compares the last site with the first, each emptied and relaxed. Two of the film's atoms count as bonded up to 0.33 Å over their covalent radii's sum, unless both are Si, Ge, B or P and they share two or more N, O or C neighbours. A bond is listed as broken or made only if their distance also changes by over 0.5 Å, and a metal's contacts with metals, Si or Ge aren't listed.", "this_charge's_mean_energy_over_the_stablest_at_mid-gap_eV": {"HSE06": 0.54}, "mean_barrier_eV": {"r²SCAN": 1.92, "r²SCAN+rVV10": 1.93, "PBEsol": 1.85, "HSE06": 1.84, "DD-PBE0": 1.8}, "methods_spread_percent_of_r²SCAN's": 7, "methods_agree_on_the_cells'_order": true, "rates": {"about": "log₁₀ of the rate a second of such a move, from each method's mean barrier, with an assumed prefactor of 10¹³ a second, no field, and the film and the charge unchanged. An error of 0.2 eV is 1.5 powers of ten at 400 °C.", "100 °C": {"r²SCAN": -12.9, "r²SCAN+rVV10": -13.1, "PBEsol": -12.0, "HSE06": -11.9, "DD-PBE0": -11.3, "r²SCAN's_slowest_and_fastest_cells": [-14.3, -11.7]}, "400 °C": {"r²SCAN": -1.4, "r²SCAN+rVV10": -1.4, "PBEsol": -0.9, "HSE06": -0.8, "DD-PBE0": -0.5, "r²SCAN's_slowest_and_fastest_cells": [-2.1, -0.7]}}, "by_cell": {"cell 1": {"search": "189 pulls and 9 bands met 100 sites and 19 converged saddles, in 7,777 force calls, of which the last 4,197 gained little or nothing.", "barrier_eV": {"r²SCAN": 2.02, "r²SCAN+rVV10": 2.03, "PBEsol": 1.92, "HSE06": 1.92, "DD-PBE0": 1.91}, "r²SCAN": {"lowest_site": {"film's_bonds_changed": {"broken": {"Mg–O": 1}, "made": {"Mg–O": 1}}, "neighbours_Å": "O 1.96, O 2.04, O 2.07", "guest's_Bader_charge_e": 0.69, "cell's_moment_μB": 1.0, "guest's_Hirshfeld_moment_μB": 0.98, "highest_filled_level": {"over_the_film's_valence_edge_eV": 1.97, "share_on_the_guest": 0.88}, "lowest_empty_level": {"over_the_film's_valence_edge_eV": 3.93, "share_on_the_guest": 0.6}, "film's_strain_energy_eV": 1.08, "atoms_within_3.6_Å_of_the_guest_xyz": "O -1.46 0.13 -1.31; O 0.76 -1.65 0.92; O 1.63 1.12 0.62; Mg 0.15 0.05 -2.85; Mg 2.95 0.24 -0.56; Mg 0.12 -1.66 2.71; O 2.14 -0.01 -2.41; Si 1.74 -2.72 0.25; Si 1.56 2.60 1.32; O 0.95 0.05 3.23; Si -2.53 1.27 -1.91; O 0.04 3.17 1.39; O 2.97 -1.79 -0.35; O -1.56 -2.93 -1.14; O -1.90 -1.83 2.35"}, "highest_top": {"distance_from_the_lowest_site_Å": 3.9, "film's_bonds_changed_since_then": {"broken": {"Mg–O": 3}, "made": {"Mg–O": 2}}, "neighbours_Å": "O 1.93, O 1.98, O 2.27", "guest's_Bader_charge_e": 0.69, "cell's_moment_μB": 1.0, "guest's_Hirshfeld_moment_μB": 0.94, "highest_filled_level": {"over_the_film's_valence_edge_eV": 1.44, "share_on_the_guest": 0.92}, "lowest_empty_level": {"over_the_film's_valence_edge_eV": 2.72, "share_on_the_guest": 0.77}, "film's_strain_energy_eV": 0.84, "atoms_within_3.6_Å_of_the_guest_xyz": "O -0.67 -0.36 1.78; O 1.40 -0.35 -1.35; O 1.90 -0.17 1.23; Si 0.76 -1.11 2.12; Si 2.59 -0.59 -0.21; Mg -2.48 0.00 1.15; Si 0.66 -0.76 -2.74; O -0.59 -1.65 -2.40; O -0.49 2.64 -1.73; O 0.92 -2.62 1.62; O 1.77 2.59 0.85; O -3.37 -1.01 -0.23; O 0.25 0.68 -3.46"}, "hops": [{"top_eV": 1.15, "top_is": "a site with next to no barrier beside it", "neighbours_at_the_top_Å": "O 1.98, O 2.00, O 2.15", "next_site_eV": 0.38, "neighbours_there_Å": "O 1.89, O 2.01, O 2.19", "guest_moves_Å": 1.1, "film's_largest_move_Å": 1.6, "lesser_sites_passed": 5}, {"top_eV": 1.34, "neighbours_at_the_top_Å": "O 2.06, O 2.15, O 2.24, O 2.44", "next_site_eV": 1.12, "neighbours_there_Å": "O 2.03, O 2.04, O 2.08, O 2.44", "guest_moves_Å": 1.9, "film's_largest_move_Å": 0.7}, {"top_eV": 2.02, "neighbours_at_the_top_Å": "O 1.93, O 1.98, O 2.27", "next_site_eV": 0.54, "neighbours_there_Å": "O 1.91, O 1.96, O 2.13", "guest_moves_Å": 3.2, "film's_largest_move_Å": 0.5, "lesser_sites_passed": 1}, {"top_eV": 1.94, "neighbours_at_the_top_Å": "O 1.97, O 2.00, O 2.09, O 2.26, Mg 2.48", "next_site_eV": 0.52, "neighbours_there_Å": "O 1.91, O 1.92, O 2.00, O 2.30", "guest_moves_Å": 4.4, "film's_largest_move_Å": 2.6, "lesser_sites_passed": 3}, {"top_eV": 1.5, "top_is": "the highest point of a pull or a band, as no saddle converged", "neighbours_at_the_top_Å": "O 1.85, O 1.85, O 2.35, Mg 2.41, O 2.46", "next_site_eV": 0.47, "neighbours_there_Å": "O 1.86, O 1.91, O 1.94", "guest_moves_Å": 0.4, "film's_largest_move_Å": 0.9}, {"top_eV": 1.89, "neighbours_at_the_top_Å": "O 1.95, O 1.97, Mg 2.48, O 2.48", "next_site_eV": 1.72, "neighbours_there_Å": "O 1.99, O 2.06, O 2.07, O 2.26, Mg 2.45, Mg 2.70", "guest_moves_Å": 1.7, "film's_largest_move_Å": 0.6}], "film's_bonds_changed_at_the_end": {"broken": {"Mg–O": 6}, "made": {"Mg–O": 6}}, "lasting_change_in_the_film_eV": 0.09}}, "cell 2": {"search": "154 pulls and 4 bands met 82 sites and 14 converged saddles, in 4,560 force calls, of which the last 3,778 gained little or nothing.", "barrier_eV": {"r²SCAN": 1.83, "r²SCAN+rVV10": 1.82, "PBEsol": 1.78, "HSE06": 1.76, "DD-PBE0": 1.68}, "r²SCAN": {"lowest_site": {"film's_bonds_changed": {"broken": {"Mg–O": 7}, "made": {"Mg–O": 6}}, "neighbours_Å": "O 1.94, O 2.00, O 2.00", "guest's_Bader_charge_e": 0.68, "cell's_moment_μB": 1.0, "guest's_Hirshfeld_moment_μB": 0.94, "highest_filled_level": {"over_the_film's_valence_edge_eV": 1.92, "share_on_the_guest": 0.88}, "film's_strain_energy_eV": 0.56, "atoms_within_3.6_Å_of_the_guest_xyz": "O 0.84 -1.41 1.04; O -0.39 1.29 1.48; O -0.36 1.67 -1.05; Si 0.98 1.40 -1.93; Mg 1.47 0.06 2.22; O 0.81 -0.08 -2.61; Si -1.28 0.59 2.62; O 2.41 1.60 -1.12; Mg -0.40 3.07 0.54; O -2.50 -0.33 1.93; Si 0.22 -2.83 1.46; O -1.23 -2.97 0.71; Mg -2.46 1.63 -1.70; O 3.20 0.55 1.27; O -0.28 -0.26 3.50"}, "highest_top": {"distance_from_the_lowest_site_Å": 5.2, "film's_bonds_changed_since_then": {"broken": {"Mg–O": 3}, "made": {"Mg–O": 3}}, "neighbours_Å": "O 1.82, O 1.87, O 2.42, Mg 3.10", "guest's_Bader_charge_e": 0.71, "cell's_moment_μB": 1.0, "guest's_Hirshfeld_moment_μB": 0.93, "highest_filled_level": {"over_the_film's_valence_edge_eV": 1.11, "share_on_the_guest": 0.89}, "lowest_empty_level": {"over_the_film's_valence_edge_eV": 2.3, "share_on_the_guest": 0.84}, "film's_strain_energy_eV": 0.46, "atoms_within_3.6_Å_of_the_guest_xyz": "O 0.28 1.68 -0.64; O -0.48 -1.56 0.91; O -1.67 -1.18 -1.29; Si -0.66 -0.93 2.46; Si -1.46 -2.38 -0.20; Si -0.44 1.87 -2.19; Si 1.03 2.77 0.37; O 0.67 -0.08 2.91; O -0.42 0.42 -2.94; O -1.90 0.13 2.40; O 2.20 1.88 1.11; Mg 2.55 -0.25 1.74; Si -1.35 -0.93 -2.88; O -2.00 2.05 -1.79"}, "hops": [{"top_eV": 1.26, "neighbours_at_the_top_Å": "O 1.92, O 2.26, Mg 2.81", "next_site_eV": 0.46, "neighbours_there_Å": "O 1.85, O 1.97, O 2.10, Mg 2.60", "guest_moves_Å": 3.9, "film's_largest_move_Å": 1.1, "lesser_sites_passed": 3}, {"top_eV": 1.83, "neighbours_at_the_top_Å": "O 1.82, O 1.87, O 2.42, Mg 3.10", "next_site_eV": 0.19, "neighbours_there_Å": "O 1.91, O 2.08, O 2.25", "guest_moves_Å": 6.2, "film's_largest_move_Å": 1.1, "lesser_sites_passed": 4}, {"top_eV": 0.93, "neighbours_at_the_top_Å": "O 1.89, O 2.38", "next_site_eV": 0.39, "neighbours_there_Å": "O 1.83, O 1.93", "guest_moves_Å": 2.5, "film's_largest_move_Å": 0.7}], "film's_bonds_changed_at_the_end": "none", "lasting_change_in_the_film_eV": 0.0}}}, "run_times": ["further relaxations at one charge, in r²SCAN at the searches' cutoff, in our DFT code, 2 runs (111 atoms): 119 to 129 s each on one H100.", "a stretch of the search for hops, in r²SCAN at the searches' cutoff, in our DFT code, 2 runs (111 atoms): 1,232 to 2,014 s each on one H100.", "single points in r²SCAN, with the search for lower states, in our DFT code, 7 runs (110 to 111 atoms): 126 to 895 s each on 8 vCPUs (AMD EPYC 9755).", "single points in r²SCAN, then r²SCAN+rVV10, then PBEsol, with the search for lower states, in our DFT code, 5 runs (111 atoms): 251 to 442 s each on 8 vCPUs (AMD EPYC 9755).", "single points in HSE06, then DD-PBE0, with the search for lower states, in our DFT code, 5 runs (111 atoms): 32 to 55 s each on one H100.", "relaxations of the film with the guest taken out, in r²SCAN at the searches' cutoff, in our DFT code, 2 runs (110 atoms): 297 to 380 s each on 4 vCPUs (AMD EPYC 9755)."]}